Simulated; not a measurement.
{"title": "HCOOH breaking the Si–O back bond of (*O)₃Si(OH), on α-cristobalite SiO₂(101) with 4.9 single silanols per nm²", "sort": "cleavage of a back bond", "process": "chemical etching, by neutral molecules or atoms in a vacuum, with no ions, light or solvent", "equation": "(*O)₃Si(OH) + HCOOH(g) → (*O)₂Si(OCHO)(OH) + *OH", "notation": "A star marks an atom that is bound to the rest of the solid, a dot a dangling bond, and (g) one molecule or atom in the gas.", "surface": "α-cristobalite SiO₂(101) with 4.9 single silanols per nm².", "molecules": ["HCOOH, formic acid"], "series": [{"series": "A molecule breaks one of a surface atom's bonds (the proton's relay: none; the surface: α-cristobalite SiO₂(101) with 4.9 single silanols per nm²; the site: 1; the bond: to *O (a back bond); the atom's end groups: (OH); the atom's bonds to the solid: 3)", "what_changes": "the etchant", "here": "HCOOH"}, {"series": "A molecule breaks one of a surface atom's bonds (the etchant: HCOOH; the proton's relay: none; the surface: α-cristobalite SiO₂(101) with 4.9 single silanols per nm²; the site: 1; the bond: to *O (a back bond); the atom's bonds to the solid: 3)", "what_changes": "the atom's end groups", "here": "(OH)"}, {"series": "A molecule breaks one of a surface atom's bonds (the etchant: HCOOH; the proton's relay: none; the atom's end groups: (OH); the atom's bonds to the solid: 3; the kind of bond: one to the solid)", "what_changes": "the surface and its site, and where an atom has unlike bonds the one that breaks", "here": "α-cristobalite SiO₂(101) with 4.9 single silanols per nm²; site 1; (*O)₃Si(OH); bond to *O (a back bond)"}, {"series": "A molecule breaks one of a surface atom's bonds (the etchant: HCOOH; the proton's relay: none; the surface: α-cristobalite SiO₂(101) with 4.9 single silanols per nm²; the site: 1; the atom's end groups at first: (OH); the kind of bond: one to the solid; the earlier steps' gas: H₂O)", "what_changes": "the number of earlier steps on that atom", "here": "0, (*O)₃Si(OH), bond to *O (a back bond)"}], "method": {"slab": "The slab was cut from the bulk crystal, with two sheets of tetrahedra. Its lowest layers are held at the bulk's places, and their cut bonds are capped with H. Its top was annealed with the learned potential PET-MAD-S 1.6, and r²SCAN+rVV10 then chose among several forms. For this record DFT relaxed all but the 40 held atoms of the slab's 112 (Si₃₂H₁₆O₆₄), in a periodic cell of 12.86 by 12.86 Å at 99° (1.63 nm²) that is 25 Å high. The cell's sides and the held atoms' places were set beforehand, with our DFT code, another plane-wave PAW code.", "dft": "Plane-wave PAW DFT in VASP 6.6.1, with a cutoff of 500 eV, the Γ point alone, Gaussian smearing of 0.01 eV and a dipole correction. Each gas is one molecule in a box, at the same cutoff. The PAW datasets are VASP's C_GW_new, H_GW, O_GW_new and Si, whose projectors are applied in real space on slabs. Structures were converged on r²SCAN+rVV10's own forces, to 0.03 eV/Å unless a doubt says otherwise, by our optimiser, in which a learned potential only chooses the next point. Each energy is then a single point from a fresh start, with its total moment held at a whole number. Where a closed shell on a slab had orbitals that polarise easily, or a narrow gap, a start with opposed moments was tried too, and a triplet if that won, if the gap was narrow or, in r²SCAN+rVV10, if one atom had filled and empty levels close together. A molecule with a small gap was tried at other total moments. Other methods began from r²SCAN+rVV10's moments, and on a slab kept an open shell's total. The lowest state is given, and that search can miss a lower one. The values in HSE06-D3(BJ), rev-vdW-DF2 and RPBE are such single points on r²SCAN+rVV10's structures, and not those methods' own minima or saddles. RPBE has no dispersion term, so can put a state that dispersion binds, as it does a large adsorbed molecule, far too high. Short launches in RPBE start each run, seed its spins, and print the charges of r²SCAN+rVV10's orbitals, which they then hold still. Their energies and forces, of which VASP can warn, aren't used. HSE06's exact exchange is on VASP's coarser grid (PRECFOCK = Fast), which by an estimate puts about 1% of such cases off by 0.02 to 0.05 eV, or over 10% of a small value.", "search": "Paths were searched with the potential PET-MAD (PET-MAD-S 1.6, learned from r²SCAN without spin), with D3(BJ) added. From 3 choices of reacting atoms it relaxed 161 poses with the bonds half made, tried to climb from 13 of them to saddles, and drove the bonds from 16 other starts, and found 21 paths, repeats included. 3 of the lowest paths were then tried in DFT. The record gives one that runs downhill from the gas if there is one, and otherwise the lowest, preferring those without side reactions. Each saddle has a negative curvature in DFT, and was followed down on both sides. A lower path, or another reaction altogether, may exist. Any barrier between the gas and the path's start wasn't searched for in DFT. Beside those counts, a second search from 31 new starts, with another learned potential, offered DFT no further path. The lowest product was also sought by a second search, from new starts.", "clusters": "A value “on a cluster” is the slab's in HSE06-D3(BJ), plus the named method's less HSE06-D3(BJ)'s on CH8O6Si2, which is cut from each structure around the reacting atoms, with H on its 5 cut bonds. A gas is its own cluster. Those runs are PySCF's, all-electron and scalar-relativistic (X2C), with density fitting and no counterpoise correction. The functionals are in x2c-TZVPPall with added diffuse functions, and the VV10 and rVV10 terms are evaluated on densities that were converged without them. CCSD(T) is on restricted Hartree–Fock orbitals in x2c-TZVPPall, with a frozen core, and without the empty natural orbitals that MP2 and HSE06 hardly fill. MP2 adds those orbitals and the step to x2c-QZVPPall with diffuse functions, without extrapolating. Whatever the cluster leaves out, such as most of a molecule's binding by dispersion, stays the hybrid's. As a test of the cut, the change from r²SCAN+rVV10 to HSE06-D3(BJ) in the barrier differs by 0.01 eV between cluster and slab, or 1% of that value. In six steps of deposition, ωB97M-V's values on a cluster lay a mean 0.07 eV (6%) from its values on the whole slab in our DFT code, mostly binding more, and 0.19 eV (25%) for one adsorption.", "zero_point_terms": "They are harmonic, from the vibrations of 12 atoms at and around the reacting bonds, with all the others held. DFT's are from central differences of 0.03 Å, which soften the turning of an X–H, so that a free H₂'s or HF's reads up to about 200i cm⁻¹. "}, "known_errors": ["Where 17 saddles from the same search were set against experiments, mostly for small molecules on silicon and metals, r²SCAN+rVV10's energy from the gas was off by 0.38 eV on average (70% of their mean size), and too low in 16. Against seven measured activation energies of eliminations from silanes, halodisilanes and germanes in the gas, r²SCAN+rVV10 with zero-point terms was off by 0.18 eV on average (8%), and missed our mark on the changes between like reactions (0.28 eV off, or about 100% of their mean size). On those molecules ωB97M-V (7%) and CCSD(T) (5%) met our marks. The highest step of one atom's removal didn't predict the measured activation energies of eight whole etches of Si and SiO₂, and missed our mark. Three of those, all by halogens or their atoms, had a stage for which no path to a stable product was found, and the other five were off by 0.8 eV on average (about 80%). These checks, and any counts of repeated searches, are from calculations in our DFT code, another code. The quickest 26 of 28 steps that were searched afresh in both codes had the same sort of outcome, though in one a search found only a part of the path. Their r²SCAN+rVV10 barriers and other energies differed by a mean 0.018 eV (under 2%), and by at most 0.05 eV but for two reaction energies (0.13 and 0.28 eV), whose searches probably found different products. The other 2 weren't compared.", "In a random 44 steps with a whole barrier, a harder search from another seed moved that by a mean 0.04 eV (3%), and lowered no highest saddle by over 0.05 eV, but in two it found only a barrier 0.3 or 0.5 eV (5 or 48%) higher. Of eight with a partial or stray path, it lowered one by 1.05 eV (75% of those barriers' mean). Of 11 with no barrier, it gave a saddle in one. ", "Energies are electronic ones, extrapolated to no smearing, with no zero-point, thermal or entropy terms and no spin–orbit coupling. They hold for this slab and coverage, and the slab's size wasn't varied for this case."], "reacting_bonds": {"mechanism_searched": "The reacting Si atom gains OCHO, and the O atom from which it parts gains H.", "site_and_mechanism": "directly", "bonds_to_form": ["Si81–O115", "O85–H116"], "bonds_to_break": ["O113–H116", "Si81–O85"]}, "outcome": "One saddle was found on the path.", "values": [{"quantity": "barrier", "definition": "The energy of the saddle less that of the adsorbed complex. The path itself starts 0.24 eV above the latter, and no barrier between those two was calculated.", "eV": {"r²SCAN+rVV10": 1.61, "CCSD(T) on a cluster": 1.73, "HSE06-D3(BJ)": 1.7, "rev-vdW-DF2": 1.59, "RPBE": 1.9, "ωB97M-V on a cluster": 1.65}, "agreement": "The slab's 3 methods with dispersion span 0.11 eV, or 7% of r²SCAN+rVV10's value.", "zero_point_term_to_add_eV": {"r²SCAN+rVV10": -0.02}}, {"quantity": "saddle's energy from the gas", "definition": "The energy of the saddle less that of the reactants apart. It's negative where the saddle lies below the gas's level.", "eV": {"r²SCAN+rVV10": 0.76, "CCSD(T) on a cluster": 0.94, "HSE06-D3(BJ)": 0.87, "rev-vdW-DF2": 0.8, "RPBE": 1.53, "ωB97M-V on a cluster": 0.85}, "agreement": "The slab's 3 methods with dispersion agree on the sign, and span 0.11 eV, or 14% of r²SCAN+rVV10's value. RPBE, without dispersion, has the same sign as r²SCAN+rVV10.", "zero_point_term_to_add_eV": {"r²SCAN+rVV10": 0.04}}, {"quantity": "reverse barrier", "definition": "The energy of the saddle less that of the path's end.", "eV": {"r²SCAN+rVV10": 0.17, "CCSD(T) on a cluster": 0.24, "HSE06-D3(BJ)": 0.16, "rev-vdW-DF2": 0.04, "RPBE": -0.05, "ωB97M-V on a cluster": 0.2}, "agreement": "The slab's 3 methods with dispersion span 0.13 eV, or 76% of r²SCAN+rVV10's value. RPBE, without dispersion, has the opposite sign to r²SCAN+rVV10.", "zero_point_term_to_add_eV": {"r²SCAN+rVV10": -0.01}}, {"quantity": "largest rise", "definition": "Each method's own largest rise from one state to a later one, between the reactants and the products, among the states that it calculated. In r²SCAN+rVV10 it's from the adsorbed complex to the saddle.", "eV": {"r²SCAN+rVV10": 1.61, "CCSD(T) on a cluster": 1.73, "HSE06-D3(BJ)": 1.7, "rev-vdW-DF2": 1.59, "RPBE": 1.95, "ωB97M-V on a cluster": 1.65}, "agreement": "The slab's 3 methods with dispersion span 0.11 eV, or 7% of r²SCAN+rVV10's value.", "zero_point_term_to_add_eV": {"r²SCAN+rVV10": -0.02}}, {"quantity": "adsorption energy", "definition": "The energy of the adsorbed complex less that of the reactants apart. It's negative where the gas binds, before it reacts. Only places near the reacting sites were searched.", "eV": {"r²SCAN+rVV10": -0.85, "CCSD(T) on a cluster": -0.8, "HSE06-D3(BJ)": -0.83, "rev-vdW-DF2": -0.79, "RPBE": -0.37, "ωB97M-V on a cluster": -0.8}, "agreement": "The slab's 3 methods with dispersion agree on the sign, and span 0.06 eV, or 7% of r²SCAN+rVV10's value. RPBE, without dispersion, has the same sign as r²SCAN+rVV10.", "zero_point_term_to_add_eV": {"r²SCAN+rVV10": 0.06}}, {"quantity": "reaction energy", "definition": "The energy of the path's end less that of the reactants apart. It's negative where the step releases energy. The product is the minimum in which this path ends, and may not be the lowest.", "eV": {"r²SCAN+rVV10": 0.59, "CCSD(T) on a cluster": 0.69, "HSE06-D3(BJ)": 0.71, "rev-vdW-DF2": 0.77, "RPBE": 1.58, "ωB97M-V on a cluster": 0.65}, "agreement": "The slab's 3 methods with dispersion agree on the sign, and span 0.18 eV, or 31% of r²SCAN+rVV10's value. RPBE, without dispersion, has the same sign as r²SCAN+rVV10.", "zero_point_term_to_add_eV": {"r²SCAN+rVV10": 0.05}}, {"quantity": "reaction energy to the lowest product found", "definition": "The same equation's energy, to the lowest product of a separate search over sites and conformers, which a learned potential proposed and DFT relaxed. No path to that product was calculated. This case's series take this value. Its route or site: directly. In it O57 is bonded to H116 and Si53; Si81 is bonded to O85, O78, O105 and O115; O113 is bonded to C114; O115 is bonded to C114 and Si81; H116 is bonded to O57.", "eV": {"r²SCAN+rVV10": -0.23, "HSE06-D3(BJ)": -0.1, "rev-vdW-DF2": -0.13, "RPBE": 0.49}, "agreement": "The slab's 3 methods with dispersion agree on the sign, and span 0.13 eV, or 57% of r²SCAN+rVV10's value. RPBE, without dispersion, has the opposite sign to r²SCAN+rVV10."}], "rate_constants": {"about": "log₁₀ of rates in s⁻¹ over one saddle at one site, by harmonic transition-state theory. Each takes its method's energies, and r²SCAN+rVV10's quantum vibrations of the atoms that the zero-point terms cover, with those under 50 cm⁻¹ raised to that. The spread is that of the methods with dispersion. It isn't the whole error, since tunnelling, other paths, anharmonic motion and the other atoms' entropy are left out. None is given where a barrier is too low for the theory, or from a molecule that the method binds by under 3kT. They haven't been checked against measurements, and aren't rates of growth or etching.", "tables": [{"of": "From the gas over the saddle. It's for a free site and an ideal gas at 1 Torr, and holds while adsorbed molecules mostly desorb again. None is given where they would mostly fill the site.", "rates": [{"celsius": 250, "log10_per_second": {"r²SCAN+rVV10": -7.5, "CCSD(T) on a cluster": -9.2, "HSE06-D3(BJ)": -8.6, "rev-vdW-DF2": -7.9, "RPBE": -14.9, "ωB97M-V on a cluster": -8.4}, "spread_in_decades": 1.7}, {"celsius": 600, "log10_per_second": {"r²SCAN+rVV10": -4.3, "CCSD(T) on a cluster": -5.3, "HSE06-D3(BJ)": -4.9, "rev-vdW-DF2": -4.5, "RPBE": -8.7, "ωB97M-V on a cluster": -4.8}, "spread_in_decades": 1.0}]}, {"of": "From the adsorbed complex over the saddle. The molecule can desorb instead, so this doesn't rank gases by how readily they react.", "rates": [{"celsius": 25, "log10_per_second": {"r²SCAN+rVV10": -14.8, "CCSD(T) on a cluster": -16.9, "HSE06-D3(BJ)": -16.3, "rev-vdW-DF2": -14.5, "RPBE": -19.7, "ωB97M-V on a cluster": -15.5}, "spread_in_decades": 2.4}, {"celsius": 250, "log10_per_second": {"r²SCAN+rVV10": -3.3, "CCSD(T) on a cluster": -4.5, "HSE06-D3(BJ)": -4.2, "rev-vdW-DF2": -3.2, "RPBE": -6.1, "ωB97M-V on a cluster": -3.7}, "spread_in_decades": 1.3}, {"celsius": 600, "log10_per_second": {"r²SCAN+rVV10": 2.8, "CCSD(T) on a cluster": 2.1, "HSE06-D3(BJ)": 2.3, "rev-vdW-DF2": 2.9, "RPBE": 1.1, "ωB97M-V on a cluster": 2.6}, "spread_in_decades": 0.8}]}, {"of": "Backwards from the path's end over the saddle.", "rates": [{"celsius": 25, "log10_per_second": {"r²SCAN+rVV10": 9.7, "CCSD(T) on a cluster": 8.4, "HSE06-D3(BJ)": 9.7, "rev-vdW-DF2": null, "RPBE": null, "ωB97M-V on a cluster": 9.1}}, {"celsius": 250, "log10_per_second": {"r²SCAN+rVV10": 10.8, "CCSD(T) on a cluster": 10.1, "HSE06-D3(BJ)": 10.9, "rev-vdW-DF2": null, "RPBE": null, "ωB97M-V on a cluster": 10.5}}, {"celsius": 600, "log10_per_second": {"r²SCAN+rVV10": 11.4, "CCSD(T) on a cluster": 11.0, "HSE06-D3(BJ)": 11.4, "rev-vdW-DF2": null, "RPBE": null, "ωB97M-V on a cluster": 11.2}}]}]}, "states": {"about": "All of these are r²SCAN+rVV10's, unless a key names another method. An atom's number is its place in the cell, and a bonded neighbour is any atom within about 1.3 times the sum of the covalent radii, which at a saddle can be a mere contact. Energies count from the surface before the step, with any arriving gas far away. An imaginary wavenumber is from DFT's curvature along a direction that the optimiser's model gave, so its size is roughly a lower limit. Stiff vibrations are the harmonic ones above 1300 cm⁻¹, of the atoms around the reacting bonds alone. A slab's gap and edges are those of the whole thin slab at its k-points, surface states and underside included, so they aren't the material's own. Where a molecule has no bound empty level, its LUMO is a state of its box. The dipole is the whole cell's, and is positive where its positive end is on top. Bader's charges are from VASP's smooth valence density, in basins that critic2 found, and in tests lay up to 0.23 e from those of our DFT code (about 6% of Si's, and 10% of H's). ", "in_order": [{"state": "the surface before the step", "is": "a minimum", "lengths_Å": {"Si81–O85": 1.62}, "stiff_vibrations_per_cm": [3772], "bonded_neighbours_Å": {"Si81": "O85 1.62, O78 1.62, O57 1.62, O105 1.63", "O85": "Si81 1.62, Si61 1.62"}, "bader_charges_e": {"Si81": 3.24, "O85": -1.62}, "gap_eV": {"r²SCAN+rVV10": 6.71, "HSE06-D3(BJ)": 7.75}, "band_edges_from_the_vacuum_eV": {"r²SCAN+rVV10": {"highest_filled": -8.31, "lowest_empty": -1.59}, "HSE06-D3(BJ)": {"highest_filled": -9.19, "lowest_empty": -1.44}}, "dipole_e_Å": -0.1, "angles_deg": {"Si81–O85–Si61": 141}}, {"state": "the arriving gas", "is": "a molecule of CH₂O₂", "lengths_Å": {"O113–H116": 0.97}, "stiff_vibrations_per_cm": [1392, 1813, 3029, 3675], "bonded_neighbours_Å": {"O113": "H116 0.97, C114 1.34", "O115": "C114 1.20", "H116": "O113 0.97"}, "bader_charges_e": {"O113": -1.19, "O115": -1.2, "H116": 0.64}, "homo_lumo_gap_eV": {"r²SCAN+rVV10": 6.05, "HSE06-D3(BJ)": 7.46}}, {"state": "the adsorbed complex", "is": "a minimum off the path, the lowest that was found with the gas whole, which may lie at another site", "energy_eV": -0.85, "lengths_Å": {"O113–H116": 1.01, "H116–O105": 1.63, "O115–H110": 1.7}, "stiff_vibrations_per_cm": [1395, 1437, 1719, 3028, 3066, 3653], "bonded_neighbours_Å": {"O105": "H109 0.97, Si81 1.65", "H110": "O106 0.98", "O113": "H116 1.01, C114 1.30", "O115": "C114 1.22", "H116": "O113 1.01"}, "bader_charges_e": {"O105": -1.49, "H110": 0.69, "O113": -1.23, "O115": -1.23, "H116": 0.69, "sum over the atoms from the gas": 0.01}, "gap_eV": {"r²SCAN+rVV10": 6.1, "HSE06-D3(BJ)": 7.48}, "dipole_e_Å": 0.14}, {"state": "the path's start", "is": "a minimum", "energy_eV": -0.61, "lengths_Å": {"Si81–O115": 3.44, "O85–H116": 1.91, "O113–H116": 0.98, "Si81–O85": 1.64}}, {"state": "the saddle", "is": "a saddle", "energy_eV": 0.76, "lengths_Å": {"Si81–O115": 1.73, "O85–H116": 1.0, "O113–H116": 1.65, "Si81–O85": 2.23}, "angles_deg": {"O85–Si81–O115": 75, "O113–H116–O85": 152, "Si81–O85–H116": 96}, "stiff_vibrations_per_cm": [1306, 1387, 1685, 3045, 3098, 3634], "bonded_neighbours_Å": {"Si81": "O78 1.62, O57 1.64, O105 1.66, O115 1.73, O85 2.23", "O85": "H116 1.00, Si61 1.63, Si81 2.23", "O113": "C114 1.22", "O115": "C114 1.30, Si81 1.73", "H116": "O85 1.00"}, "bader_charges_e": {"Si81": 3.22, "O85": -1.52, "O113": -1.2, "O115": -1.36, "H116": 0.7, "sum over the atoms from the gas": -0.09}, "gap_eV": {"r²SCAN+rVV10": 6.07, "HSE06-D3(BJ)": 7.46}, "dipole_e_Å": 0.04}, {"state": "the path's end", "is": "a minimum", "energy_eV": 0.59, "lengths_Å": {"Si81–O115": 1.67, "O85–H116": 0.97, "O113–H116": 3.04, "Si81–O85": 3.04}, "stiff_vibrations_per_cm": [1384, 1743, 3051, 3491, 3704], "bonded_neighbours_Å": {"Si81": "O78 1.61, O57 1.61, O105 1.62, O115 1.67", "O85": "H116 0.97, Si61 1.61", "O113": "C114 1.21", "O115": "C114 1.33, Si81 1.67", "H116": "O85 0.97"}, "bader_charges_e": {"Si81": 3.23, "O85": -1.48, "O113": -1.21, "O115": -1.37, "H116": 0.68, "sum over the atoms from the gas": -0.14}, "gap_eV": {"r²SCAN+rVV10": 5.91, "HSE06-D3(BJ)": 7.2}, "dipole_e_Å": 0.11}]}, "structures": {"about": "Positions in Å of the reacting groups and the atoms that hold them, with the vacuum along +z. The minima and saddles are r²SCAN+rVV10's. The slab is periodic in its plane, so two bonded atoms may be printed a cell apart.", "the path's start": "O57 5.29 11.21 11.55; Si61 7.32 14.08 11.90; O78 3.68 13.12 12.39; Si81 5.00 12.27 12.74; O85 6.25 13.33 12.88; O105 4.74 11.50 14.15; O113 5.82 15.01 15.15; C114 4.54 15.11 15.48; O115 3.66 14.37 15.10; H116 5.93 14.29 14.49; H117 4.38 15.96 16.16", "the saddle": "O57 5.34 11.05 11.86; Si61 7.50 14.00 11.80; O78 3.72 13.01 12.46; Si81 4.72 11.91 13.11; O85 6.58 13.07 12.78; O105 3.86 10.73 13.89; O113 7.15 12.11 15.09; C114 6.05 12.52 15.43; O115 5.03 12.67 14.64; H116 7.08 12.69 13.55; H117 5.83 12.83 16.46", "the path's end": "O57 5.42 10.94 11.94; Si61 7.76 13.96 11.70; O78 3.78 12.88 12.48; Si81 4.61 11.66 13.14; O85 7.40 12.81 12.77; O105 3.64 10.61 13.89; O113 6.43 10.48 14.96; C114 6.19 11.65 15.17; O115 5.42 12.40 14.40; H116 7.72 11.92 12.61; H117 6.59 12.21 16.02"}, "run_times": ["search for the lowest product with the learned potential PET-MAD and D3(BJ) (117 atoms): 794 s on 16 vCPUs (AMD EPYC).", "search for the step's paths with the learned potential PET-MAD and D3(BJ) (117 atoms): 8,367 s on 16 vCPUs (AMD EPYC).", "starts for a second search with the learned potential PET-MAD and D3(BJ) (117 atoms): 290 s on 8 vCPUs (Intel Xeon).", "searches for saddles and their ends with a learned potential, and not DFT (117 atoms): 82 s on one shared H100.", "first guesses at the step's saddles with the learned potential PET-MAD and D3(BJ) (117 atoms): 522 s on 16 vCPUs (AMD EPYC).", "relaxations with a learned potential, and not DFT (117 atoms): 29 s on one shared H100.", "checks of the proposed structures with the learned potential PET-MAD and D3(BJ) (117 atoms): 26 s on 8 vCPUs (Intel Xeon).", "single points of a molecule or a capped cluster in HSE06-D3(BJ), ωB97M-V, r²SCAN+rVV10, in a triple-zeta basis, in PySCF, 5 runs (5 to 17 atoms): 19 to 127 s each on 8 vCPUs (AMD EPYC, Intel Xeon).", "CCSD(T) of a molecule or a capped cluster in a triple-zeta basis, with MP2 in a quadruple-zeta one, in PySCF, 2 runs (5 to 12 atoms): 14 to 79 s each on 8 vCPUs (AMD EPYC).", "CCSD(T) of a molecule or a capped cluster in a triple-zeta basis, with MP2 in a quadruple-zeta one, in PySCF, 3 runs (17 atoms): 538 to 816 s each on 16 vCPUs (AMD EPYC, Intel Xeon)."]}